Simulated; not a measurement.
{"formula": "Li2GeO3", "space_group": "Cmc2_1", "property": "relaxed structure and ground state", "method": {"name": "BLYP", "program": "dft", "in_general": "The crystal is relaxed with density functional theory in a plane-wave PAW code, using BLYP, a GGA functional, with spin. DFT starts from a learned potential's guess (PET-MAD or PET-OMat) where that lies near the starting structure, and from the starting structure too where the guess goes far. A few collinear magnetic orders are tried wherever a moment survives, and the relaxation keeps the starting symmetry unless such an order lowers it. All this is at 0 K, for perfectly ordered crystals, without zero-point energy, spin–orbit coupling, a Hubbard U or long-range dispersion forces."}, "structure": {"cell": {"a": 9.728, "b": 5.561, "c": 4.987}, "sites": [["Li", "8b", 0.1764, 0.1559, 0], ["Ge", "4a", 0, 0.3211, 0.4846], ["O", "4a", 0, 0.3661, 0.8531], ["O", "8b", 0.1536, 0.1811, 0.3926]], "relaxed_in": "BLYP", "starting_structure": "a measured one from the Crystallography Open Database", "before_relaxation": {"space_group": "Cmc2_1", "cell": {"a": 9.634, "b": 5.481, "c": 4.843}, "sites": [["Li", "8b", 0.1758, 0.156, 0], ["Ge", "4a", 0, 0.3218, 0.4847], ["O", "4a", 0, 0.3685, 0.855], ["O", "8b", 0.1522, 0.1827, 0.3933]]}}, "values": {"volume_Å3_per_atom": 11.24, "density_g_per_cm3": 3.31, "formation_energy_eV_per_atom": -2.063, "band_gap_eV": 3.57, "least_direct_gap_eV": 3.67, "magnetic_order": "none"}, "measured": ["Measured at an unlisted temperature: a = 9.634 Å, b = 5.481 Å and c = 4.843 Å (Zeitschrift für Kristallographie 154, 77, 1981; COD 8103600). The relaxed volume is 5.5% larger. In the measured cell, the relaxed fractional coordinates put every atom within 0.02 Å of its measured place."], "notes_on_the_results": {"notes": ["Relaxed Li₂GeO₃: space group Cmc2_1, 12 atoms in the primitive cell, 11.24 Å³ per atom, 3.31 g/cm³", "Neighbours: Li has 4 O (2 at 1.96, 1 at 1.98 and 1 at 2.20 Å) [LiO₄ tetrahedron, uneven bonds, angles 102 to 118°]. Ge has 4 O (2 at 1.75, 1 at 1.85 and 1 at 1.86 Å) [GeO₄ tetrahedron, angles 103 to 118°]. O1 has 2 Ge at 1.85 and 1.86 Å (118° apart) and 2 Li at 2.20 Å. O2 has 1 Ge at 1.75 Å and 3 Li (2 at 1.96 and 1 at 1.98 Å). The shortest Li–Li distance is 3.04 Å, Li–Ge 3.10 Å and Ge–Ge 3.19 Å.", "Formation energy: −2.063 eV per atom, from bcc Li (space group Im-3m), Ge (space group Fd-3m) and O₂ molecules.", "Magnetism: no moments survive from a start with parallel spins.", "Band gap (BLYP): 3.57 eV, indirect, from the zone-boundary point k = (0, 0, 0.5) to Γ. The least direct gap is 3.67 eV, at Γ. Here k is in the reciprocal axes of the conventional cell."]}, "run_times": {"this_calculation": ["BLYP single point, 2 runs (12 atoms): 21 s (300 k-points) and 31 s (96 k-points, spin-polarised) on 4 vCPUs (Intel Xeon).", "BLYP relaxation (12 atoms, 96 k-points, 9 steps): 90 s on 4 vCPUs (Intel Xeon).", "BLYP single point with band energies, 2 runs (12 atoms, 72 k-points): 6 s (bands at 8 k-points) and 34 s (bands at 85 k-points) on 4 vCPUs (Intel Xeon).", "Together these used 12 vCPU-minutes."]}}